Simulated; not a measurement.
{"formula": "Ce2ThO6", "space_group": "I4/mmm", "property": "relaxed structure and formation energy", "method": {"name": "r²SCAN", "program": "our DFT code", "known_error": "On oxides and halides in our tests, it missed measured formation enthalpies by 0.07 eV per atom and volumes by 1% on average. Its competing phases and elements may have used any of our builds. Put on one zero, their energies agreed within 0.13 meV per atom in nine of ten, but about one magnetic run in fifty ended in another state."}, "notes": ["A learned potential took the relaxation's first steps, and DFT finished it. No distortion of lower symmetry was looked for, except any that an order of spins or orbitals brings, so the crystal may be unstable against one.", "The values with spin–orbit coupling rest on a further run, with no atom moved. All the others leave it out. In our tests on ThN and ThTe, the coupling raised the formation energy by 0.01 eV per atom in our DFT code, but by 0.06 and 0.03 in VASP.", "The hull is built from a list of measured and predicted phases of these elements, in the same method. Most of those were relaxed by a learned potential and then loosely by DFT, which in a few left the potential's cell as it was.", "In our tests the cohesive energies of Th to Cm missed by up to 1 eV per atom.", "A label such as O1 counts that element's sites, in the structure's order.", "The formation energy is relative to fcc Ce, fcc Th and O₂ molecules.", "Thorium has no stable isotope, so this crystal is radioactive.", "The gap in r²SCAN is typically 20 to 30% too narrow, by our tests.", "With spin–orbit coupling a gap in r²SCAN is usually too narrow, so it needn't be nearer the real one than the gap without."], "values": {"formation_energy_eV_per_atom": -3.869, "energy_above_hull_meV_per_atom": 8, "cohesive_energy_eV_per_atom": 7.31, "band_gap_eV": 2.13, "gap_is_direct": false, "least_direct_gap_eV": 2.17, "density_g_per_cm3": 8.12, "volume_Å3_per_atom": 13.83, "magnetic_order": "none", "formation_energy_with_spin_orbit_eV_per_atom": -3.872, "band_gap_with_spin_orbit_eV": 1.97, "least_direct_gap_with_spin_orbit_eV": 2.03, "dimensions_of_bonding": 3, "is_polar": false, "nearest_neighbours_Å": {"Ce–O": 2.37, "Th–O": 2.4}, "neighbours": {"Ce": "8 O at 2.37 Å [CeO₈ cube]", "Th": "8 O at 2.40 Å [ThO₈ cube]", "O1": "4 Ce at 2.37 Å", "O2": "2 Ce at 2.37 Å and 2 Th at 2.40 Å"}, "shortest_distances_of_other_pairs_Å": {"Ce–Ce": 3.85, "Th–Th": 3.89, "Ce–Th": 3.9}, "lowest_mixture_of_other_formulas": [{"formula": "CeO2", "space_group": "Fm-3m", "share_of_atoms": 0.667, "formation_energy_eV_per_atom": -3.718, "structure_is_from": "the Materials Project"}, {"formula": "ThO2", "space_group": "Fm-3m", "share_of_atoms": 0.333, "formation_energy_eV_per_atom": -4.194, "structure_is_from": "the Materials Project"}], "energy_above_that_mixture_meV_per_atom": 8}, "structure": {"cell": {"a": 3.886, "c": 16.48}, "sites": [["Ce", "4e", 0, 0, 0.3319], ["Th", "2a", 0, 0, 0], ["O", "4d", 0, 0.5, 0.25], ["O", "8g", 0, 0.5, 0.0855]], "relaxed_in": "r²SCAN", "before_relaxation": {"source": "a calculated one from the Alexandria database", "space_group": "I4/mmm", "cell": {"a": 3.903, "c": 16.547}, "sites": [["Ce", "4e", 0, 0, 0.3319], ["Th", "2a", 0, 0, 0], ["O", "4d", 0, 0.5, 0.25], ["O", "8g", 0, 0.5, 0.0853]]}}, "notes_on_the_results": {"notes": ["Through its 8 O, Ce shares edges with 8 Ce and 4 Th. Through its 8 O, Th shares edges with 8 Ce and 4 Th.", "Another structure of this formula, one from the Materials Project in space group Immm, lies 1 meV per atom below the crystal, which counts as a tie, and has nearly the same volume.", "No moments survive from a start with parallel spins.", "The band gap is indirect, from a point near k = (0.27, 0.27, 0.08) to the zone-boundary point k = (0.5, 0.5, 0). The least direct gap lies at a point near k = (0.52, 0, 0). Here k is in the reciprocal axes of the conventional cell."]}, "run_times": {"relaxation_and_ground_state": ["The learned potential PET-MAD, first guess at the structure, which DFT may not use (9 atoms): 10 s on 4 vCPUs (Intel Xeon).", "Our DFT code, r²SCAN single point, 3 runs (9 atoms): from 8 s (75 k-points) to 29 s (400 k-points) on 4 vCPUs (Intel Xeon), summing to 64 s.", "Our DFT code, r²SCAN relaxation (9 atoms, 72 k-points, 5 steps): 13 s on 4 vCPUs (Intel Xeon).", "Our DFT code, r²SCAN single point with band energies, 2 runs (9 atoms, 72 k-points): 24 s (bands at 19 k-points) and 32 s (bands at 61 k-points) on 4 vCPUs (Intel Xeon).", "Our DFT code, r²SCAN+SOC single point with band energies (9 atoms, 75 k-points, bands at 11 k-points): 19 s on 4 vCPUs (Intel Xeon).", "Our DFT code, r²SCAN+SOC single point with band energies (9 atoms, 75 k-points, with a search for the band edges over many further k-points): 8 s on 16 vCPUs (Intel Xeon).", "Together these used 13 vCPU-minutes."]}}